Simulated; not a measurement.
{"formula": "YHf3Al8", "space_group": "R3m", "property": "electric field gradients and quadrupole couplings", "method": {"name": "r²SCAN", "program": "dft", "known_error": "In our tests on 74 crystals, 83 quadrupole couplings of various elements lay typically 10% from the measured ones, and within 25% four times in five, though small ones can be far off."}, "notes": ["The gradients are for atoms at rest. Vzz is the tensor's principal value of largest size. A coupling is the size of eQVzz/h, for the isotope's tabulated quadrupole moment Q (Stone, IAEA, INDC(NDS)-0833, 2021). A site's number counts its element's sites in the structure's order.", "Spin–orbit coupling is left out, which can move the gradients at and beside Hf. In our tests it moved some heavy elements' by next to nothing, and Bi's in Bi₂Se₃ by over half."], "caution": "Some of these results are doubtful; see the notes after them.", "structure": {"cell": {"a": 5.322, "c": 26.162}, "sites": [["Y", "3a", 0, 0, 0], ["Hf", "3a", 0, 0, 0.1266], ["Hf", "3a", 0, 0, 0.5007], ["Hf", "3a", 0, 0, 0.6223], ["Al", "3a", 0, 0, 0.3121], ["Al", "3a", 0, 0, 0.8129], ["Al", "9b", 0.1662, 0.8338, 0.3979], ["Al", "9b", 0.1676, 0.8324, 0.8944]], "relaxed_in": "r²SCAN", "starting_structure": "a calculated one from the Alexandria database"}, "values": {"sites": {"Y": {"Vzz_1e21_V_per_m2": -0.84, "asymmetry": 0.0}, "Hf1": {"Vzz_1e21_V_per_m2": 2.68, "asymmetry": 0.0, "isotope": "177Hf", "quadrupole_coupling_size_MHz": 219, "highest_NQR_line_MHz": 46.8}, "Hf2": {"Vzz_1e21_V_per_m2": -0.64, "asymmetry": 0.0, "isotope": "177Hf", "quadrupole_coupling_size_MHz": 51.8, "highest_NQR_line_MHz": 11.1}, "Hf3": {"Vzz_1e21_V_per_m2": -3.43, "asymmetry": 0.0, "isotope": "177Hf", "quadrupole_coupling_size_MHz": 280, "highest_NQR_line_MHz": 59.9}, "Al1": {"Vzz_1e21_V_per_m2": 0.98, "asymmetry": 0.0, "Vzz_axis": "along c", "isotope": "27Al", "quadrupole_coupling_size_MHz": 3.48, "highest_NQR_line_MHz": 1.04}, "Al2": {"Vzz_1e21_V_per_m2": 0.31, "asymmetry": 0.0, "Vzz_axis": "along c", "isotope": "27Al", "quadrupole_coupling_size_MHz": 1.08, "highest_NQR_line_MHz": 0.325}, "Al3": {"Vzz_1e21_V_per_m2": -0.62, "asymmetry": 0.98, "isotope": "27Al", "quadrupole_coupling_size_MHz": 2.2, "highest_NQR_line_MHz": 0.583}, "Al4": {"Vzz_1e21_V_per_m2": 0.64, "asymmetry": 0.45, "Vzz_axis": "at 35° to its shortest bond (to Al)", "isotope": "27Al", "quadrupole_coupling_size_MHz": 2.28, "highest_NQR_line_MHz": 0.661}}}, "ground_state": {"method": "r²SCAN", "program": "dft", "energy_above_hull_meV_per_atom": 30, "magnetic_order": "none"}, "notes_on_the_results": {"notes": ["By Löwdin's projections, Al1's p orbital along the axis of Vzz holds 0.67 electrons, and the two across it 0.84 each on average; Al3's p orbital along the axis of Vzz holds 0.84 electrons, and the two across it 0.75 each on average; Al4's p orbital along the axis of Vzz holds 0.68 electrons, and the two across it 0.83 each on average. These counts move charge from anions to cations, so they compare only between sites with like neighbours, and to about 0.03 electron. In our tests an imbalance of under 0.2 electron followed the gradient poorly.", "At Y, Hf1, Hf2 and Hf3, a coarser mesh of k-points may change the gradient by up to a quarter, or by 0.04 × 10²¹ V/m² where it is small.", "Where the asymmetry is near 1, Vzz's sign and axis say little."]}, "run_times": {"this_property": ["r²SCAN single point with electric field gradients (12 atoms, 864 k-points): 15 s on 16 vCPUs (AMD EPYC).", "r²SCAN single point with electric field gradients (12 atoms, 500 k-points): 30 s on 4 vCPUs (AMD EPYC).", "r²SCAN single point (12 atoms, 500 k-points): 38 s on 4 vCPUs (AMD EPYC).", "Together these used 8.5 vCPU-minutes."]}}